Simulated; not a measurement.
{"formula": "Ca3TaN3", "space_group": "Cmcm", "property": "elastic stiffness", "method": {"name": "r²SCAN, from the stresses under strains of about 1% with the atoms relaxed, at 0 K", "program": "dft", "known_error": "In our tests of r²SCAN on semiconductors and insulators without moments, the bulk modulus was typically 6% from the measured one (167 crystals), and the shear modulus 4%, mostly too high (57)."}, "notes": ["The constants are the independent ones, in Voigt's notation, with x along a and y in the plane of a and b.", "The first three moduli are a polycrystal's, as Hill's means of Reuss's and Voigt's bounds, and they give the sound speeds and the Debye temperature. The hydrostatic bulk modulus is a single crystal's, in the limit of zero pressure. The minimum conductivity is Cahill's estimate of what vibrations alone would carry in the same solid fully disordered, at high temperature, and isn't the crystal's.", "An elastically stable crystal can still have unstable vibrations.", "The values leave out spin–orbit coupling."], "structure": {"cell": {"a": 8.738, "b": 10.627, "c": 5.146}, "sites": [["Ca", "4c", 0, 0.107, 0.25], ["Ca", "8g", 0.2194, 0.3889, 0.25], ["Ta", "4c", 0, 0.6918, 0.25], ["N", "4c", 0, 0.874, 0.25], ["N", "8g", 0.2032, 0.6174, 0.25]], "relaxed_in": "r²SCAN", "starting_structure": "a calculated one, made by putting other elements into a structure from the Materials Project or the Crystallography Open Database and relaxing it with the learned potential PET-OMat"}, "values": {"bulk_modulus_GPa": 87.8, "shear_modulus_GPa": 49.1, "young_modulus_GPa": 124, "poisson_ratio": 0.26, "elastically_stable": true, "elastic_constants_GPa": {"C11": 166, "C12": 83.2, "C13": 55.7, "C22": 121, "C23": 46.1, "C33": 148, "C44": 56.3, "C55": 54.6, "C66": 61.6}, "density_g_per_cm3": 4.77, "hydrostatic_bulk_modulus_GPa": 86.3, "bulk_modulus_bounds_GPa": [86.3, 89.3], "shear_modulus_bounds_GPa": [47.1, 51.1], "universal_anisotropy_index": 0.46, "bulk_over_shear_modulus": 1.79, "young_moduli_along_x_y_z_GPa": [104, 76.2, 125], "linear_compressibilities_along_x_y_z_per_TPa": [1.89, 5.31, 4.4], "longitudinal_sound_speed_km_per_s": 5.67, "transverse_sound_speed_km_per_s": 3.21, "mean_sound_speed_km_per_s": 3.57, "debye_temperature_K": 413, "minimum_lattice_thermal_conductivity_W_per_m_K": 1.0}, "ground_state": {"method": "r²SCAN", "program": "dft", "energy_above_hull_meV_per_atom": 17, "magnetic_order": "none"}, "notes_on_the_results": {"notes": ["The remaining notes are on the crystal's structure and ground state.", "At its size, the gap in r²SCAN is typically 20 to 40% too narrow, by our tests, and can be under half the real one."]}, "run_times": {"this_property": ["r²SCAN relaxation in a fixed cell for the elastic constants, 7 runs (14 atoms, 90 k-points): from 22 s (1 step) to 49 s (5 steps) on 4 vCPUs, summing to 3.7 min."]}}